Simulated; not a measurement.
{"property": "XPS core-level shifts at a defect", "host": "hexagonal La₂O₃", "formula": "La2O3", "space_group": "P-3m1", "defect": "Hf on a site of La next to N on a site of O", "symbol": "Hf_La–N_O(0)", "charge": 0, "series": ["Core-level shifts of Hf in hexagonal La₂O₃", "Core-level shifts of N in hexagonal La₂O₃", "Core-level shifts of the host's atoms around a guest on a site of La next to N on a site of O in hexagonal La₂O₃"], "method": "Every value is calculated by DFT, and not measured, in the plane-wave PAW program VASP 6.6.1. The cell has 120 sites, on a lattice from r²SCAN in our DFT code, with one mean-value k-point, a cutoff of 410 eV and the PAW files Hf_sv_GW, La, N and O. The start is the lowest state of this charge in an earlier search of many sites, shapes and spins, in r²SCAN and HSE06. Its relaxation is in the meta-GGA r²SCAN, as a closed shell. That state's bonds, charges and core levels are used to choose at most three atoms, within 5.5 Å of the defect. On that structure, r²SCAN, the screened hybrid HSE06 and the GGA PBEsol give each one's binding energy as the difference of two total energies (ΔSCF), without and with a whole core hole. Its electron leaves the cell, the valence electrons relax, and the atoms and the other core electrons are held. The hole has no spin, and there is no spin–orbit coupling. Such an energy holds a constant of the PAW file, so only its shift is given, from a reference in the same supercell. Our own code aligns each cell with the perfect one by its far atoms' core levels, and takes out the potential of a charged defect's images, as Kumagai and Oba's point charges (Phys. Rev. B 89, 195205) in the crystal's calculated static permittivity. Bader charges are from critic2, with the smooth valence density summed in the whole density's basins, so they can differ from all-electron ones. The warm-ups start from neutral atoms' density, which in a charged cell draws a harmless warning from VASP's mixer (BRMIX).", "definitions": "A positive shift is to a higher binding energy. It's that between two peaks of one sample, with one Fermi level, in the limit of few defects. A defect that moves the Fermi level also moves all the peaks together, which isn't counted. A charged defect's own potential is counted, with no screening by free carriers or by a nearby defect of the other sign. The initial-state part is from the Kohn–Sham core level in the ground state, and the screening part is the rest, which is negative where the electrons screen the hole better than at the reference. The final state is the one that an SCF with a closed shell reached, and there are no satellites, widths or intensities. Few atoms lie beside a dilute defect, so a shift doesn't show that its peak could be seen. A small v is a vacancy.", "lab_check": "This method missed its lab check, whose mark was a mean miss of 25%. On 36 shifts of a host's atom with one or two known bonds changed, r²SCAN's mean miss was 0.63 eV, or 56% of the measured shifts' mean size (59% in HSE06 and 52% in PBEsol). Of the 34 that were measured at 0.3 eV or more, it gave 33 the right sign and 1 almost no shift, but it gave the smaller shift of Si–H in silicon the wrong sign. All are lines of O, C, Si, Ge or As, so no metal's line was checked, and none was measured at a lone defect in a bulk crystal. They are of the same bond at a surface, at an interface or in a film, where its strain, screening and charge differ. Our shift was too large in 13 of the 14 where our defect was charged (mostly O–H), and too small in 15 of the 22 where it was neutral. On 6 shifts between two forms of a guest, mostly in heavily doped or implanted samples, r²SCAN's mean miss was 2.55 eV (89%), with every sign right. Most of that miss is from two shifts in SiO₂ between forms of opposite charge, which it made about 2.5 times too large.", "known_error": "In our tests in r²SCAN, a cell about twice as large moved 35 shifts at 16 charged defects by a mean 0.02 eV (1.5% of their mean size) and at most 0.08, and 12 shifts at 6 neutral ones by a mean 0.04 eV (6%) and at most 0.15, at a deep defect in silicon. A cutoff of 600 eV with harder PAW files for the light elements moved 20 shifts by a mean 0.01 eV (0.7%). Like atoms' core levels in the perfect cells differ by up to 0.04 eV, and mostly by under 0.01, so a shift of under 0.1 eV means little. Searching 61 defects again, with three times the random moves, found a lower state at 7 of their 183 stable charges (4%).", "notes": ["In our tests on a few gas molecules, this PAW file for Hf, with its frozen core, made Hf 4f shifts from the HfO₂ molecule's line about 0.3 eV (19%) larger than all-electron ΔSCF's in PySCF."], "lines": [{"line": "Hf 4f", "atom": "Hf1", "which": "the defect's own Hf", "neighbours_in_r²SCAN": "1 N at 1.96 Å and 3 O at 2.02 Å", "Bader_charge_in_r²SCAN_e": 2.33, "against": "the line of Hf_La(+1) in the same crystal", "shift_eV": {"r²SCAN": -0.7, "HSE06": -0.71, "PBEsol": -0.63}, "agreement_between_methods": "The three methods agree on the sign. They span 0.08 eV, or 12% of their mean size.", "parts_in_r²SCAN_eV": {"initial_state": -0.57, "screening": -0.13}, "alignment_and_images_included_in_r²SCAN_eV": -0.09, "reference_sites_in_r²SCAN": [{"neighbours": "6 O at 2.11 to 2.17 Å", "Bader_charge_e": 2.59}]}, {"line": "N 1s", "atom": "N2", "which": "the defect's own N", "neighbours_in_r²SCAN": "1 Hf at 1.96 Å and 3 La at 2.39 Å", "Bader_charge_in_r²SCAN_e": -1.65, "against": "the line of N_O(-1) in the same crystal", "shift_eV": {"r²SCAN": 0.81, "HSE06": 0.87, "PBEsol": 0.76}, "agreement_between_methods": "The three methods agree on the sign. They span 0.11 eV, or 14% of their mean size.", "parts_in_r²SCAN_eV": {"initial_state": 0.6, "screening": 0.21}, "alignment_and_images_included_in_r²SCAN_eV": 0.04, "reference_sites_in_r²SCAN": [{"neighbours": "4 La at 2.33 to 2.39 Å and 3 O at 2.96 to 2.97 Å", "Bader_charge_e": -1.7}]}, {"line": "O 1s", "atom": "O5", "which": "the O whose bonds the defect changes most, or one of several such, which is on or near a site of its own, 2.0 Å from the nearest part of the defect", "neighbours_in_r²SCAN": "1 Hf at 2.02 Å and 3 La at 2.47 to 2.65 Å", "Bader_charge_in_r²SCAN_e": -1.36, "against": "the line of O on the same kind of site in the perfect crystal", "shift_eV": {"r²SCAN": 0.52, "HSE06": 0.55, "PBEsol": 0.47}, "shift_from_the_mean_line_of_all_its_sites_eV": {"r²SCAN": 0.65, "HSE06": 0.68, "PBEsol": 0.6}, "agreement_between_methods": "The three methods agree on the sign. They span 0.08 eV, or 16% of their mean size.", "parts_in_r²SCAN_eV": {"initial_state": 0.45, "screening": 0.07}, "alignment_and_images_included_in_r²SCAN_eV": -0.06, "reference_sites_in_r²SCAN": [{"share": 0.33, "neighbours": "6 La at 2.73 Å", "Bader_charge_e": -1.44, "shift_from_the_mean_eV": -0.26}, {"is_this_atom's": true, "share": 0.67, "neighbours": "4 La at 2.37 to 2.45 Å", "Bader_charge_e": -1.36, "shift_from_the_mean_eV": 0.13}]}], "structure_in_r²SCAN": {"shape": "One Hf lies 0.56 Å from a 7-fold site of La, with 1 N at 1.96 Å and 3 O at 2.02 Å. One N lies on a 4-fold site of O, with 1 Hf at 1.96 Å, 3 La at 2.39 Å and 3 O at 2.81 to 2.82 Å. Those two atoms are 1.96 Å apart. The site of O that holds N is of kind 2 of 2, which has 4 La at 2.37 to 2.45 Å in the perfect crystal.", "largest_force_eV_per_Å": 0.03, "nearest_and_most_shifted_atoms": {"columns": "atom, x, y and z (Å from the defect's middle), Bader charge (e), and initial-state shift (eV; Hf 4f, La 3d, N 1s and O 1s) from its own site in the perfect crystal, or for one of the defect's own atoms from its reference", "rows": ["Hf1 0.000 -0.001 0.981 +2.33 -0.57", "N2 0.000 0.001 -0.981 -1.65 +0.60", "O3 0.002 -2.017 0.984 -1.36 +0.44", "O4 -1.746 1.008 0.984 -1.36 +0.45", "O5 1.746 1.008 0.986 -1.36 +0.45", "La6 1.987 1.144 -1.645 +2.05 -0.07", "La7 0.001 -2.290 -1.650 +2.05 -0.06", "La8 -1.989 1.145 -1.643 +2.05 -0.07", "O9 2.033 -1.164 -3.111 -1.43 +0.00", "O10 -2.033 -1.165 -3.112 -1.43 -0.01", "O11 0.001 2.348 -3.134 -1.43 +0.02", "O12 -2.149 -1.239 3.128 -1.43 -0.16", "O13 2.152 -1.240 3.128 -1.43 -0.16", "O14 0.001 2.492 3.120 -1.43 -0.16", "La15 0.001 0.003 -4.610 +2.08 +0.06", "O16 -3.899 0.025 -0.869 -1.37 +0.05", "La17 -1.933 3.405 1.556 +2.10 +0.10", "La18 -1.978 -3.384 1.556 +2.10 +0.09"]}, "references": {"Hf_La(+1)": "One O lies between the sites, with 4 La at 2.30 to 2.57 Å and 3 O at 2.85 to 2.87 Å. One Hf lies on a 7-fold site of La, with 6 O at 2.11 to 2.17 Å. A 4-fold site of O is empty, 1.06 Å from the O and 2.64 Å from the Hf. Those two atoms are 3.70 Å apart. The empty site of O is of kind 2 of 2, which has 4 La at 2.37 to 2.45 Å in the perfect crystal.", "N_O(-1)": "One N lies on a 4-fold site of O, with 4 La at 2.33 to 2.39 Å and 3 O at 2.96 to 2.97 Å. The site of O that holds N is of kind 2 of 2, which has 4 La at 2.37 to 2.45 Å in the perfect crystal."}, "primitive_cell_Å": ["3.9352 0.0000 0.0000", "-1.9676 3.4080 0.0000", "0.0000 0.0000 6.1270"], "supercell_matrix": [[2, 4, 0], [2, -2, 0], [-1, -2, -2]], "nearest_image_Å": 13.6}, "run_times": ["r²SCAN relaxation in VASP, with core levels and a triplet's single point, 3 runs (120 atoms): 2,659 to 3,384 s each on 16 vCPUs (AMD EPYC).", "r²SCAN relaxation of the perfect cell in VASP, with core levels (120 atoms): 1,021 s on 16 vCPUs (AMD EPYC).", "r²SCAN single point in VASP, and its Bader charges in critic2, 4 runs (120 atoms): 481 to 1,197 s each on 16 vCPUs (AMD EPYC).", "r²SCAN single points without a core hole and with each, in VASP, from a semilocal warm-up, 4 runs (120 atoms): 1,799 to 2,394 s each on 16 vCPUs (AMD EPYC, Intel Xeon).", "HSE06 single point without a core hole, in VASP, from a semilocal warm-up, 4 runs (120 atoms): 1,325 to 1,802 s each on 16 vCPUs (AMD EPYC, Intel Xeon).", "HSE06 single point with a core hole, in VASP, from a semilocal warm-up, 7 runs (120 atoms): 1,027 to 2,114 s each on 16 vCPUs (AMD EPYC, Intel Xeon).", "PBEsol single points without a core hole and with each, in VASP, from a semilocal warm-up, 4 runs (120 atoms): 423 to 1,007 s each on 16 vCPUs (AMD EPYC, Intel Xeon).", "PBEsol single point without a core hole, in VASP, from a semilocal warm-up (120 atoms): 292 s on 16 vCPUs (AMD EPYC)."]}